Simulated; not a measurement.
{"formula": "ScNi4Cd", "space_group": "F-43m", "property": "phonon-limited electrical resistivity", "method": {"name": "Harmonic phonons and their coupling to the electrons by linear response in r²SCAN, without spin–orbit coupling, and then the Boltzmann equation, whose result our own script scales to the converged plasma energy", "program": "dft", "known_error": "In our tests it gave 0.35 to 1.6 times the measured resistivities of 37 compounds, and typically 0.85 times."}, "notes": ["The mesh of phonons stands for a supercell 12 Å wide. The electrons' smearing of 0.4 eV, with which the phonons were calculated, can hide a weak charge-density wave. For the sums over the Fermi surface, the phonons and their coupling were interpolated onto a much denser mesh.", "The wire is a square one along an edge of the cubic cell, whose walls scatter every electron diffusely. Wires in other directions may differ: in our two tests on cubic metals, they gave up to 7% more in NiAl, and about twice as much in ReO₃.", "In our tests on 20 superconductors, λ in r²SCAN was typically 1.5 times the value inferred from experiment."], "caution": "Some of these results are doubtful; see the notes after them.", "structure": {"cell": {"a": 6.815}, "sites": [["Sc", "4a", 0, 0, 0], ["Ni", "16e", 0.6245, 0.6245, 0.6245], ["Cd", "4c", 0.25, 0.25, 0.25]], "relaxed_in": "r²SCAN", "starting_structure": "a calculated one from the Materials Project"}, "values": {"resistivity_300K_microohm_cm": 12, "resistivity_rise_300K_percent_per_K": 0.37, "resistivity_77K_microohm_cm": 1.6, "resistivity_of_8nm_wire_along_best_of_three_axes_300K_microohm_cm": 30, "current_weighted_mean_free_path_300K_nm": 11, "drude_lifetime_300K_fs": 28, "electronic_thermal_conductivity_by_wiedemann_franz_300K_W_per_m_K": 62, "plasma_energy_eV": 3.8, "root_mean_square_fermi_speed_1e6_m_per_s": 0.35, "states_of_both_spins_at_fermi_level_per_eV_per_atom": 0.59, "electron_phonon_coupling_lambda": 0.14, "transport_electron_phonon_coupling": 0.16, "phonon_energy_below_which_half_of_the_transport_coupling_lies_meV": 19, "phonon_energy_below_which_half_of_the_resistivity_at_77K_lies_meV": 17}, "ground_state": {"method": "r²SCAN", "program": "dft", "energy_above_hull_meV_per_atom": 0, "magnetic_order": "none"}, "notes_on_the_results": {"notes": ["The density of states is averaged over much less than 0.1 eV, and a mean over that range differs from it.", "In μΩ cm, the resistivity is 1207 times the transport coupling, λ_tr, over the square of the plasma energy in eV, times 0.95 for how fully 300 K excites the phonons, and times 0.95 for the rest: the current favours the states that scatter least, and the bands change within kT of the Fermi level. The rise with temperature and the value at 77 K are by Ziman's formula, which at 77 K lay 10 to 80% above the full Boltzmann equation in our tests.", "The mean free path isn't scaled to the converged plasma energy, and its convergence with the mesh for the Fermi surface wasn't checked. With an eighth of the points on the mesh for the Fermi surface, the resistivity comes out 3% lower, and the wire's differs by 1%. The full mesh's density of states is within 3% of the converged one. The phonons' own mesh wasn't refined. At q = (0.5, 0.5, 0.5) in the reciprocal axes of the cell that is given, where a distortion would double the primitive cell, the phonons are merely interpolated, so an instability there could be missed."]}, "run_times": {"this_property": ["r²SCAN single point, 2 runs (6 atoms): 7 s (5×5×5 k-mesh) and 13 s (10×10×10 k-mesh) on 4 vCPUs (Intel Xeon).", "r²SCAN relaxation (6 atoms, 8×8×8 k-mesh, 4 steps): 18 s on 4 vCPUs (Intel Xeon).", "r²SCAN DFPT electron–phonon coupling with its ground state, Boltzmann resistivity and Eliashberg equations (6 atoms, 432 k-points, 16-point q-mesh, 8,192-point fine k- and q-mesh): 9.0 min on 16 vCPUs (AMD EPYC).", "Together these used 2.4 vCPU-hours."]}}